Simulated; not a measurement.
{"title": "Dissociative adsorption, on bare Pt(111): RuO₄ dissociates at its bond to O", "sort": "dissociative adsorption", "process": "Steps of this sort occur in chemical vapour and atomic layer deposition. These molecules and this surface are one of many combinations that were calculated for comparison, and need not be a working process.", "equation": "RuO₄ → RuO₃* + O*", "notation": "A star marks what is bound to the surface.", "surface": "bare Pt(111)", "molecules": ["RuO₄, ruthenium tetroxide"], "series": [{"series": "on several surfaces: RuO₄ dissociates at its bond to O", "what_changes": "the surface", "here": "bare Pt(111)"}], "method": {"slab": "The slab was cut from the bulk crystal, with 4 atomic layers. The lowest 2 are held at the bulk's places. The cell has r²SCAN+rVV10's own lattice constants. For this record DFT relaxed all but the 32 held atoms of the slab's 64 (Pt₆₄), in a periodic cell of 11.10 by 11.10 Å at 120° (1.07 nm²) that is 25 Å high.", "dft": "Plane-wave PAW DFT in our DFT code, with a cutoff of 570 eV (around which the plane waves fade out), a 3×3 mesh of k-points centred on Γ, Gaussian smearing of 0.2 eV and a dipole correction. Each gas is one molecule in a box, at the same cutoff. Structures were converged on r²SCAN+rVV10's own forces, to 0.03 eV/Å unless a doubt says otherwise, by our optimiser, in which a learned potential only chooses the next point. Each energy is then a single point with a search for lower electronic states, magnetic ones included. The values in rev-vdW-DF2 and RPBE are such single points on r²SCAN+rVV10's structures, and not those methods' own minima or saddles. RPBE has no dispersion term, so can put a state that dispersion binds, as it does a large adsorbed molecule, far too high.", "search": "Paths were searched with the potential PET-MAD (PET-MAD-S 1.6, learned from r²SCAN without spin), with D3(BJ) added. From 6 choices of reacting atoms it relaxed 208 poses with the bonds half made, tried to climb from 32 of them to saddles, and drove the bonds from 20 other starts, and found 38 paths, repeats included. The choices were of these sorts: over one Pt atom; with the molecule's Ru brought to a Pt atom bonded to nine Pt, and its O to a Pt atom bonded to nine Pt; with only the ligand brought to a Pt atom bonded to nine Pt. A second learned potential made 162 further searches for saddles and relaxed 200 poses of the adsorbed gas. 9 of the lowest paths were then tried in DFT. The record gives one that runs downhill from the gas if there is one, and otherwise the lowest, preferring those without side reactions. Each saddle has a negative curvature in DFT, and was followed down on both sides. A lower path, or another reaction altogether, may exist. Any barrier between the gas and the path's start wasn't searched for in DFT.", "zero_point_terms": "They are harmonic, from the vibrations of 6 atoms at and around the reacting bonds, with all the others held. Each is for r²SCAN+rVV10's own states, and needn't suit a method whose value is between others.", "warnings": "The optimiser's points go through the program's interface for dynamics, which can warn of a trajectory's energy whenever the search jumps to an unrelated structure. A real change of electronic state at a given structure shows against its single point, and is then listed as a doubt."}, "known_errors": ["This sort of step missed our check against measurements. Against 10 barriers from the gas to the dissociation of H₂, CH₄ and NH₃ on elemental metals, derived from experiments, r²SCAN+rVV10 was off by 0.34 eV on average (55% of their mean size), and too low in 9. Of 24 differences over 0.3 eV between those cases, r²SCAN+rVV10 had the right sign in 24, and was off by 0.26 eV (35%) on average. Most of the references are for a rigid face, where ours relaxes. That of H₂ on Ru is on the way in from the gas, where ours is a later saddle. No precursor was checked.", "In 97 random steps of this kind, searched with one potential, a second search with twice the tries found a path more than 0.1 eV lower, or one with no barrier, in 16, where barriers averaged 0.9 eV. Three slower ones hadn't ended, and neither search can find a mechanism that wasn't among its routes.", "On our structures, mostly of non-metals, VASP's single points repeated 133 of r²SCAN+rVV10's barriers to 0.008 eV on average (1% of their mean size), and 159 reaction energies to 0.012 eV (1%). A finer k-mesh moved such values by under 0.01 eV on average (under 1%), and by 0.17 eV at most.", "Energies are electronic ones, extrapolated to no smearing, with no zero-point, thermal or entropy terms and no spin–orbit coupling. They hold for this slab and coverage, and the slab's size wasn't varied for this case."], "doubts": ["Some of these results are doubtful; see the notes after them."], "reacting_bonds": {"site_and_mechanism": "over one Pt atom", "bonds_to_break": ["Ru65–O66"], "pairs_that_the_search_drew_together": ["Ru65–Pt60", "O66–Pt60"]}, "outcome": "One saddle was found on the path.", "values": [{"quantity": "barrier", "definition": "The energy of the saddle less that of the path's start.", "eV": {"r²SCAN+rVV10": 0.6, "rev-vdW-DF2": 0.64, "RPBE": 0.89}, "agreement": "The slab's 2 methods with dispersion span 0.04 eV, or 7% of r²SCAN+rVV10's value.", "zero_point_term_to_add_eV": {"r²SCAN+rVV10": -0.02}}, {"quantity": "saddle's energy from the gas", "definition": "The energy of the saddle less that of the reactants apart. It's negative where the saddle lies below the gas's level.", "eV": {"r²SCAN+rVV10": -1.75, "rev-vdW-DF2": -1.13, "RPBE": 0.4}, "agreement": "The slab's 2 methods with dispersion agree on the sign, and span 0.62 eV, or 35% of r²SCAN+rVV10's value. RPBE, without dispersion, has the opposite sign to r²SCAN+rVV10.", "zero_point_term_to_add_eV": {"r²SCAN+rVV10": -0.03}}, {"quantity": "reverse barrier", "definition": "The energy of the saddle less that of the path's end.", "eV": {"r²SCAN+rVV10": 0.64, "rev-vdW-DF2": 0.5, "RPBE": 0.48}, "agreement": "The slab's 2 methods with dispersion span 0.14 eV, or 22% of r²SCAN+rVV10's value.", "zero_point_term_to_add_eV": {"r²SCAN+rVV10": -0.03}}, {"quantity": "adsorption energy", "definition": "The energy of the path's start less that of the reactants apart. It's negative where the gas binds, before it reacts. Only places near the reacting sites were searched.", "eV": {"r²SCAN+rVV10": -2.36, "rev-vdW-DF2": -1.77, "RPBE": -0.49}, "agreement": "The slab's 2 methods with dispersion agree on the sign, and span 0.59 eV, or 25% of r²SCAN+rVV10's value. RPBE, without dispersion, has the same sign as r²SCAN+rVV10.", "zero_point_term_to_add_eV": {"r²SCAN+rVV10": -0.01}}, {"quantity": "reaction energy", "definition": "The energy of the path's end less that of the reactants apart. It's negative where the step releases energy. The product is the minimum in which this path ends, and may not be the lowest.", "eV": {"r²SCAN+rVV10": -2.4, "rev-vdW-DF2": -1.63, "RPBE": -0.08}, "agreement": "The slab's 2 methods with dispersion agree on the sign, and span 0.77 eV, or 32% of r²SCAN+rVV10's value. RPBE, without dispersion, has the same sign as r²SCAN+rVV10.", "zero_point_term_to_add_eV": {"r²SCAN+rVV10": 0.0}}, {"quantity": "reaction energy to the lowest product found", "definition": "The same equation's energy, to the lowest product of a separate search over sites and conformers, which a learned potential proposed and DFT relaxed. No path to that product was calculated. This case's series take this value. Its route or site, before it relaxed: with only the ligand brought to a Pt atom bonded to nine Pt. In it Ru65 is bonded to O69, O66, O68, Pt52, Pt56 and Pt51; O67 is bonded to Pt61, Pt60 and Pt57.", "eV": {"r²SCAN+rVV10": -2.68, "rev-vdW-DF2": -1.92, "RPBE": -0.41}, "agreement": "The slab's 2 methods with dispersion agree on the sign, and span 0.76 eV, or 28% of r²SCAN+rVV10's value. RPBE, without dispersion, has the same sign as r²SCAN+rVV10."}], "rate_constants": {"about": "log₁₀ of rates in s⁻¹ over one saddle at one site, by harmonic transition-state theory. Each takes its method's energies, and r²SCAN+rVV10's quantum vibrations of the atoms that the zero-point terms cover, with those under 50 cm⁻¹ raised to that. The spread is that of the methods with dispersion. It isn't the whole error, since tunnelling, other paths, anharmonic motion and the other atoms' entropy are left out. None is given where a barrier is too low for the theory, or from a molecule that the method binds by under 3kT. They haven't been checked against measurements, and aren't rates of growth or etching.", "tables": [{"of": "From the path's start over the saddle. The molecule can desorb instead, so this doesn't rank gases by how readily they react.", "rates": [{"celsius": 100, "log10_per_second": {"r²SCAN+rVV10": 4.3, "rev-vdW-DF2": 3.8, "RPBE": 0.4}, "spread_in_decades": 0.5}, {"celsius": 200, "log10_per_second": {"r²SCAN+rVV10": 6.0, "rev-vdW-DF2": 5.6, "RPBE": 2.9}, "spread_in_decades": 0.4}, {"celsius": 300, "log10_per_second": {"r²SCAN+rVV10": 7.1, "rev-vdW-DF2": 6.8, "RPBE": 4.5}, "spread_in_decades": 0.3}, {"celsius": 400, "log10_per_second": {"r²SCAN+rVV10": 7.8, "rev-vdW-DF2": 7.6, "RPBE": 5.7}, "spread_in_decades": 0.2}]}, {"of": "Backwards from the path's end over the saddle.", "rates": [{"celsius": 100, "log10_per_second": {"r²SCAN+rVV10": 4.2, "rev-vdW-DF2": 6.0, "RPBE": 6.3}, "spread_in_decades": 1.8}, {"celsius": 200, "log10_per_second": {"r²SCAN+rVV10": 6.0, "rev-vdW-DF2": 7.5, "RPBE": 7.7}, "spread_in_decades": 1.5}, {"celsius": 300, "log10_per_second": {"r²SCAN+rVV10": 7.2, "rev-vdW-DF2": 8.4, "RPBE": 8.6}, "spread_in_decades": 1.2}, {"celsius": 400, "log10_per_second": {"r²SCAN+rVV10": 8.0, "rev-vdW-DF2": 9.0, "RPBE": 9.2}, "spread_in_decades": 1.0}]}]}, "notes": ["In rev-vdW-DF2 the atoms' moments differ much from r²SCAN+rVV10's in the path's start.", "In RPBE the atoms' moments differ much from r²SCAN+rVV10's in the path's start."], "states": {"about": "All of these are r²SCAN+rVV10's, unless a key names another method. An atom's number is its place in the cell, and a bonded neighbour is any atom within about 1.3 times the sum of the covalent radii, which at a saddle can be a mere contact. Energies count from the surface before the step, with any arriving gas far away. An imaginary wavenumber is from DFT's curvature along a direction that the optimiser's model gave, so its size is a lower limit. Atoms' moments are Hirshfeld's. Where a molecule has no bound empty level, its LUMO is a state of its box. A d band's centre is taken from 10 eV below the Fermi level to 5 eV above. The dipole is the whole cell's, and is positive where its positive end is on top.", "in_order": [{"state": "the surface before the step", "is": "a minimum", "bonded_neighbours_Å": {"Pt60": "9 Pt at 2.77 to 2.79"}, "bader_charges_e": {"Pt60": -0.05}, "work_function_eV": 5.82, "d_band_centres_from_the_fermi_level_eV": {"Pt60": -2.43}, "dipole_e_Å": 0.0}, {"state": "the arriving gas", "is": "a molecule of RuO₄", "lengths_Å": {"Ru65–O66": 1.68}, "bonded_neighbours_Å": {"Ru65": "O69 1.68, O66 1.68, O68 1.68, O67 1.68", "O66": "Ru65 1.68"}, "bader_charges_e": {"Ru65": 2.42, "O66": -0.61}, "homo_lumo_gap_eV": {"r²SCAN+rVV10": 3.5}}, {"state": "the path's start", "is": "a minimum", "energy_eV": -2.36, "lengths_Å": {"Ru65–O66": 1.79, "Ru65–Pt60": 3.14, "O66–Pt60": 2.02}, "bonded_neighbours_Å": {"Pt60": "O66 2.02, 9 Pt at 2.76 to 2.87", "Ru65": "O67 1.68, O69 1.79, O68 1.79, O66 1.79", "O66": "Ru65 1.79, Pt60 2.02"}, "bader_charges_e": {"Pt60": 0.2, "Ru65": 2.1, "O66": -0.76, "sum over the atoms from the gas": -0.8}, "moments_muB": {"cell": 2.01, "Pt60": 0.02, "Ru65": 0.45, "O66": 0.07}, "work_function_eV": 6.11, "dipole_e_Å": -0.17, "other_bonds_since_the_reactants": "Pt57–O69 and Pt61–O68 formed"}, {"state": "the saddle", "is": "a saddle", "energy_eV": -1.75, "lengths_Å": {"Ru65–O66": 2.06, "Ru65–Pt60": 2.66, "O66–Pt60": 2.06}, "imaginary_wavenumber_per_cm": 109, "bonded_neighbours_Å": {"Pt60": "O66 2.06, Ru65 2.66, 9 Pt at 2.69 to 3.00", "Ru65": "O67 1.68, O68 1.79, O69 1.80, O66 2.06, Pt60 2.66, Pt57 2.97", "O66": "Pt60 2.06, Pt56 2.10, Ru65 2.06"}, "bader_charges_e": {"Pt60": 0.09, "Ru65": 1.89, "O66": -0.81, "sum over the atoms from the gas": -1.0}, "moments_muB": {"cell": -0.01, "Pt60": 0.0, "Ru65": 0.24, "O66": 0.0}, "work_function_eV": 6.08, "dipole_e_Å": -0.16, "other_bonds_since_the_reactants": "Pt56–O66, Pt57–Ru65, Pt57–O69 and Pt61–O68 formed"}, {"state": "the path's end", "is": "a minimum", "energy_eV": -2.4, "lengths_Å": {"Ru65–O66": 2.98, "Ru65–Pt60": 2.61, "O66–Pt60": 2.06}, "bonded_neighbours_Å": {"Pt60": "O66 2.06, Ru65 2.61, 9 Pt at 2.71 to 3.04", "Ru65": "O67 1.67, O68 1.79, O69 1.79, Pt60 2.61, Pt61 2.84, Pt57 2.98", "O66": "Pt55 2.01, Pt56 2.02, Pt60 2.06"}, "bader_charges_e": {"Pt60": 0.14, "Ru65": 1.69, "O66": -0.76, "sum over the atoms from the gas": -1.17}, "work_function_eV": 5.99, "dipole_e_Å": -0.1, "other_bonds_since_the_reactants": "Pt55–O66, Pt56–O66, Pt57–Ru65, Pt57–O69, Pt61–Ru65 and Pt61–O68 formed"}]}, "structures": {"about": "Positions in Å of the reacting groups and the atoms that hold them, with the vacuum along +z. The slab is periodic in its plane, so two bonded atoms may be printed a cell apart. The minima and saddles are r²SCAN+rVV10's.", "the path's start": "Pt55 5.53 1.58 12.78; Pt56 4.11 3.98 12.77; Pt57 5.50 6.44 12.87; Pt60 6.94 3.96 12.86; Pt61 8.37 6.44 12.87; Ru65 6.94 5.61 15.54; O66 6.94 3.95 14.88; O67 6.94 5.61 17.22; O68 8.38 6.45 14.88; O69 5.49 6.45 14.89", "the saddle": "Pt55 5.56 1.54 12.77; Pt56 4.09 4.10 12.82; Pt57 5.47 6.56 12.83; Pt60 7.04 4.01 12.79; Pt61 8.43 6.50 12.90; Ru65 6.67 5.16 15.16; O66 5.59 3.68 14.22; O67 6.66 4.35 16.63; O68 8.16 6.13 14.86; O69 5.43 6.41 14.82", "the path's end": "Pt55 5.55 1.46 12.82; Pt56 4.04 4.05 12.80; Pt57 5.49 6.48 12.89; Pt60 7.07 3.96 12.88; Pt61 8.44 6.51 12.87; Ru65 7.13 5.33 15.09; O66 5.48 3.15 13.91; O67 7.29 4.07 16.17; O68 8.45 6.51 14.88; O69 5.60 6.23 14.88"}, "notes_on_the_results": {"doubts": ["The program warned of the electronic state or energy of the lowest product (unconfirmed nonmagnetic state).", "The program warned of the electronic state or energy of the surface before the step (unconfirmed nonmagnetic state).", "The single point of the path's start has a force of 0.14 eV/Å, where the run that made its structure had 0.02. That run had no spin, and the single point has moments.", "The program warned of the electronic state or energy of the path's end (unconfirmed nonmagnetic state)."]}, "run_times": ["search for the step's paths with the learned potential PET-MAD and D3(BJ) (69 atoms): 2,596 s on 16 vCPUs (Intel Xeon).", "first guesses at the step's saddles with the learned potential PET-MAD and D3(BJ) (69 atoms): 231 s on 16 vCPUs (Intel Xeon).", "searches for saddles and their ends with a learned potential, and not DFT, 3 runs (69 atoms): 15 to 115 s each on one shared H100.", "turning groups about their bonds, with no energies: 1 s on 4 vCPUs (AMD EPYC).", "relaxations with a learned potential, and not DFT, 2 runs (69 atoms): 14 to 24 s each on one shared H100.", "checks of the proposed structures with the learned potential PET-MAD and D3(BJ), 2 runs (69 atoms): 12 to 79 s each on 8 vCPUs (AMD EPYC).", "r²SCAN+rVV10 relaxation in our DFT code, with the learned potential PET-MAD choosing the steps, 7 runs (64 to 69 atoms): 84 to 1,288 s each on 16 vCPUs (AMD EPYC, Intel Xeon).", "r²SCAN+rVV10 single point in our DFT code, with a search for lower electronic states, 10 runs (64 to 69 atoms): 1,506 to 9,503 s each on 16 vCPUs (AMD EPYC, AMD EPYC 9755, Intel Xeon).", "r²SCAN+rVV10 relaxation of a molecule in our DFT code, with the learned potential PET-MAD choosing the steps (5 atoms): 57 s on 8 vCPUs (Intel Xeon).", "r²SCAN+rVV10 single point of a molecule in our DFT code, with a search for lower electronic states (5 atoms): 36 s on 8 vCPUs (AMD EPYC).", "r²SCAN+rVV10 search for saddles and their ends in our DFT code, with the learned potential PET-MAD choosing the steps (69 atoms): 6,649 s on 16 vCPUs (AMD EPYC).", "search for the lowest product with the learned potential PET-MAD and D3(BJ) (69 atoms): 314 s on 16 vCPUs (AMD EPYC).", "rev-vdW-DF2 single point in our DFT code, with a search for lower electronic states, 2 runs (64 to 69 atoms): 333 to 747 s each on 16 vCPUs (AMD EPYC, Intel Xeon).", "RPBE single point in our DFT code, with a search for lower electronic states, 2 runs (64 to 69 atoms): 292 to 442 s each on 16 vCPUs (AMD EPYC).", "rev-vdW-DF2 single point of a molecule in our DFT code, with a search for lower electronic states (5 atoms): 57 s on 8 vCPUs (Intel Xeon).", "RPBE single point of a molecule in our DFT code, with a search for lower electronic states (5 atoms): 34 s on 8 vCPUs (Intel Xeon).", "rev-vdW-DF2 single points on 3 structures in our DFT code, with a search for lower electronic states (69 atoms): 752 s on 32 vCPUs (AMD EPYC).", "RPBE single points on 3 structures in our DFT code, with a search for lower electronic states (69 atoms): 1,141 s on 32 vCPUs (Intel Xeon).", "r²SCAN+rVV10 force constants by finite differences in our DFT code, 4 runs (64 to 69 atoms): 145 to 4,203 s each on 16 vCPUs (AMD EPYC, Intel Xeon).", "r²SCAN+rVV10 force constants by finite differences in our DFT code (5 atoms): 342 s on 8 vCPUs (Intel Xeon)."]}